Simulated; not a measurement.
{"formula": "Ca3Cu4Ge4", "space_group": "Immm", "property": "plasma frequency and Fermi velocity", "method": {"name": "r²SCAN", "program": "The DFT code and BoltzTraP2 26.3.1", "known_error": "In our tests on 28 metals, its plasma frequencies missed the measured ones by 13% in the median and were mostly too high, most of all in the magnets Fe and FeSn, at 1.7 and 2.6 times the measured."}, "notes": ["BoltzTraP2 interpolated the bands from 1208 irreducible k-points. The sums over the Fermi surface are at 300 K, without spin–orbit coupling. The plasma frequency is Drude's, unscreened. All electrons are taken to have one mean free path λ, which isn't calculated. Correlations that make electrons heavier are left out."], "structure": {"cell": {"a": 4.163, "b": 4.166, "c": 24.128}, "sites": [["Ca", "2a", 0, 0, 0], ["Ca", "4j", 0.5, 0, 0.1506], ["Cu", "4i", 0, 0, 0.2498], ["Cu", "4j", 0.5, 0, 0.4026], ["Ge", "4i", 0, 0, 0.4489], ["Ge", "4j", 0.5, 0, 0.3038]], "relaxed_in": "r²SCAN", "starting_structure": "a calculated one from the Alexandria database"}, "values": {"plasma_frequency_eV": 4.44, "rms_fermi_velocity_1e5_m_per_s": 6.19, "resistivity_times_mean_free_path_1e-16_ohm_m2": 16.0, "lowest_plasma_frequency_eV": 3.85, "highest_plasma_frequency_eV": 4.9, "resistivity_times_mean_free_path_along_best_axis_1e-16_ohm_m2": 13.4, "resistivity_times_mean_free_path_along_worst_axis_1e-16_ohm_m2": 22.8}, "ground_state": {"method": "r²SCAN", "program": "dft", "energy_above_hull_meV_per_atom": 7, "magnetic_order": "none"}, "notes_on_the_results": {"notes": ["The plasma frequency is 4.90 eV along a, 4.51 along b and 3.85 along c, with a root mean square of 4.44. On their own k-mesh, these sums have 0.37 states per eV and atom at the Fermi level.", "The resistivity times λ is 13.4 × 10⁻¹⁶ Ω m² along a, 14.4 along b and 22.8 along c, with a harmonic mean of 16.0."]}, "run_times": {"this_property": ["r²SCAN single point with band energies, 7 runs (11 atoms, 200 k-points): from 11 s (bands at 82 k-points) to 39 s (bands at 1,208 k-points) on 16 vCPUs, summing to 2.8 min.", "BoltzTraP2, band interpolation and Boltzmann transport, 4 runs (11 atoms, 7 bands): from 7 s (82 irreducible k-points) to 17 s (1,208 irreducible k-points) on 4 vCPUs (AMD EPYC), summing to 42 s.", "Together these used 48 vCPU-minutes."]}}